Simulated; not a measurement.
{"formula": "K2NaGa3F12", "space_group": "R-3m", "property": "band gap", "method": {"name": "HSE06, without phonons or spin–orbit coupling, but for the values that name the coupling", "program": "dft"}, "notes": ["Coordinates of k are in the reciprocal axes of the conventional cell."], "values": {"band_gap_eV": 7.8, "gap_type": "indirect", "valence_top_at": "zone-boundary point k = (0, 0, 1.5)", "conduction_bottom_at": "Γ", "least_direct_gap_eV": 7.85, "least_direct_gap_at": "Γ", "band_gap_with_spin_orbit_eV": 7.8}, "structure": {"cell": {"a": 7.311, "c": 17.073}, "sites": [["K", "6c", 0, 0, 0.3724], ["Na", "3a", 0, 0, 0], ["Ga", "9d", 0.5, 0, 0.5], ["F", "18h", 0.1284, 0.8716, 0.1636], ["F", "18h", 0.1636, 0.8364, 0.7262]], "relaxed_in": "r²SCAN", "starting_structure": "a calculated one from the Alexandria database"}, "ground_state": {"method": "r²SCAN", "program": "dft", "energy_above_hull_meV_per_atom": 28, "band_gap_eV": 6.37, "magnetic_order": "none"}, "notes_on_the_results": {"notes": ["Spin–orbit coupling doesn't change the gap in r²SCAN on this structure, and so is taken not to change HSE06's.", "The remaining notes are on the crystal's structure and ground state.", "The crystal lies 28 meV per atom above another structure of this formula, one built by analogy with a form of K₂NaAl₃F₁₂, in space group P2_1/m."], "on_the_method": {"known_error": "In our tests on 19 halides to which it gave over 6 eV, HSE06 was 2 eV narrower than the measured gap on average."}}, "run_times": {"this_property": ["HSE06 single point with band energies (18 atoms, 3×3×3 k-mesh, bands at 3 k-points): 21 s on 16 vCPUs (Intel Xeon).", "r²SCAN+SOC single point with band energies (18 atoms, 50 k-points, with a search for the band edges over many further k-points): 18 s on 16 vCPUs (Intel Xeon).", "Together these used 10 vCPU-minutes.", "Of these, the runs added for a study of the band edges with spin–orbit coupling (methods run: r²SCAN+SOC) used 4.8 vCPU-minutes.", "A calculation may also rest on runs that weren't added for it."]}}